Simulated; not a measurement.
{"formula": "Zr2ON2", "space_group": "P1", "property": "orbital make-up of the electronic states", "method": {"name": "r²SCAN, with Löwdin's projections of the states", "program": "our DFT code", "known_error": "In our tests on 61 crystals, our DFT code and VASP agreed within 0.05 eV on a centre and 1 point on a share nine times in ten, but another choice of orbitals often changes a share by 10 to 60% of itself, and typically moves a centre by 0.1 eV, or by 0.3 for an early metal's d and 0.7 for a metal's p."}, "notes": ["Our DFT code projects the states on free atoms' orbitals, made orthogonal by Löwdin's method, and our own script averages over energy, so counts and shares are approximate.", "A shell's centre is the mean energy of the middle 80% of its filled states, over all its element's atoms, and its marks are the means around their 10% and 90% points. Its count includes its share of the bonds, so a formally empty shell has one too.", "What a shell has below the lowest energy that is counted, as in the 2s bands of N, O and F, is left out, so its count can be short.", "Energies are from the valence-band top, and states are counted down to −12 eV. A shell may have gaps between its marks, so its centre is a mean and needn't be a level. Weight in a distant band can pull a mark far out, and the centre too.", "The shares of the highest filled and the lowest empty state are means over any states that are degenerate with them. Those within 0.3 eV can differ, since a flatter band nearby can outweigh that state.", "The rest of the states lies in shells that aren't named, such as most elements' outer s, or in no orbital, as between the atoms. Most metals' empty p shells aren't projected on, so their neighbours' counts and shares take in part of that weight.", "The remaining notes are on the crystal's structure and ground state.", "The gap in r²SCAN is typically 20 to 30% too narrow, by our tests."], "structure": {"cell": {"a": 8.762, "b": 8.789, "c": 8.796, "alpha": 109.47, "beta": 109.44, "gamma": 109.34}, "sites": [["Zr", "1a", 0, 0, 0], ["Zr", "1a", 0.0059, 0.4929, 0.5013], ["Zr", "1a", 0.0394, 0.7059, 0.2438], ["Zr", "1a", 0.226, 0.1845, 0.4616], ["Zr", "1a", 0.2567, 0.4712, 0.226], ["Zr", "1a", 0.2675, 0.9636, 0.7152], ["Zr", "1a", 0.2919, 0.7451, 0.9635], ["Zr", "1a", 0.4738, 0.2148, 0.1833], ["Zr", "1a", 0.4916, 0.9223, 0.4221], ["Zr", "1a", 0.5118, 0.4348, 0.9262], ["Zr", "1a", 0.5388, 0.7145, 0.7504], ["Zr", "1a", 0.7195, 0.6776, 0.4704], ["Zr", "1a", 0.7456, 0.9669, 0.2069], ["Zr", "1a", 0.7576, 0.4728, 0.7146], ["Zr", "1a", 0.7865, 0.2532, 0.9699], ["Zr", "1a", 0.9733, 0.2204, 0.6761], ["O", "1a", 0.0275, 0.2224, 0.9377], ["O", "1a", 0.2071, 0.9529, 0.9372], ["O", "1a", 0.2166, 0.2008, 0.7309], ["O", "1a", 0.4916, 0.4758, 0.1795], ["O", "1a", 0.7151, 0.1877, 0.6819], ["O", "1a", 0.7682, 0.9306, 0.4546], ["O", "1a", 0.9803, 0.9157, 0.1985], ["O", "1a", 0.9815, 0.7444, 0.4767], ["N", "1a", 0.0148, 0.4519, 0.247], ["N", "1a", 0.0268, 0.4912, 0.7603], ["N", "1a", 0.2406, 0.6891, 0.1691], ["N", "1a", 0.2624, 0.231, 0.2523], ["N", "1a", 0.2863, 0.7284, 0.7025], ["N", "1a", 0.3004, 0.9784, 0.4897], ["N", "1a", 0.4807, 0.4287, 0.6704], ["N", "1a", 0.4834, 0.7004, 0.4827], ["N", "1a", 0.5176, 0.6925, 0.9924], ["N", "1a", 0.5243, 0.1911, 0.9515], ["N", "1a", 0.5266, 0.0095, 0.2259], ["N", "1a", 0.7216, 0.4241, 0.4407], ["N", "1a", 0.7492, 0.0004, 0.9799], ["N", "1a", 0.7887, 0.5113, 0.986], ["N", "1a", 0.8067, 0.7387, 0.7491], ["N", "1a", 0.9956, 0.2323, 0.4437]], "relaxed_in": "r²SCAN", "starting_structure": "a calculated one from the Materials Project"}, "values": {"filled_shells": {"Zr 4d": {"electrons_per_atom": 1.9, "centre_eV": -3.0, "lower_mark_eV": -4.7, "upper_mark_eV": -1.0}, "O 2p": {"electrons_per_atom": 5.0, "centre_eV": -3.71, "lower_mark_eV": -4.8, "upper_mark_eV": -1.4}, "N 2p": {"electrons_per_atom": 4.2, "centre_eV": -1.93, "lower_mark_eV": -3.8, "upper_mark_eV": -0.5}}, "shares_within_0.3_eV_of_the_valence_band_top_percent": {"N 2p": 78, "Zr 4d": 10, "O 2p": 8, "the rest": 4}, "shares_within_0.3_eV_of_the_conduction_band_bottom_percent": {"Zr 4d": 90, "N 2p": 5, "O 2p": 2, "the rest": 2}, "shares_of_the_highest_filled_state_percent": {"N 2p": 81, "Zr 4d": 9, "O 2p": 6, "the rest": 5}, "shares_of_the_lowest_empty_state_percent": {"Zr 4d": 93, "N 2p": 4, "O 2p": 2, "the rest": 1}}, "ground_state": {"method": "r²SCAN", "program": "our DFT code", "energy_above_hull_meV_per_atom": 0, "magnetic_order": "none"}, "run_times": {"this_property": ["Our DFT code, r²SCAN single point with density of states (40 atoms, 4×4×4 k-mesh, 8×8×8 k-mesh for the density of states): 10 min on 16 vCPUs (AMD EPYC)."]}}